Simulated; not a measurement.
{"formula": "Tl2CaO4", "space_group": "Cmcm", "property": "orbital make-up of the electronic states", "method": {"name": "r²SCAN, with Löwdin's projections of the states", "program": "our DFT code", "known_error": "In our tests on 61 crystals, our DFT code and VASP agreed within 0.05 eV on a centre and 1 point on a share nine times in ten, but another choice of orbitals often changes a share by 10 to 60% of itself, and typically moves a centre by 0.1 eV, or by 0.3 for an early metal's d and 0.7 for a metal's p."}, "notes": ["Our DFT code projects the states on free atoms' orbitals, made orthogonal by Löwdin's method, and our own script averages over energy, so counts and shares are approximate.", "A shell's centre is the mean energy of the middle 80% of its filled states, over all its element's atoms, and its marks are the means around their 10% and 90% points. Its count includes its share of the bonds, so a formally empty shell has one too.", "What a shell has below the lowest energy that is counted, as in the 2s bands of N, O and F, is left out, so its count can be short.", "Energies are from the valence-band top, and states are counted down to −12 eV, or −17 for Tl 6s. A shell may have gaps between its marks, so its centre is a mean and needn't be a level. Weight in a distant band can pull a mark far out, and the centre too.", "The shares of the highest filled and the lowest empty state are means over any states that are degenerate with them. Those within 0.3 eV can differ, since a flatter band nearby can outweigh that state.", "The rest of the states lies in shells that aren't named, such as most elements' outer s, or in no orbital, as between the atoms. Most metals' empty p shells aren't projected on, so their neighbours' counts and shares take in part of that weight.", "The empty d shell of Ca is projected on for the shares, and not for the counts.", "The d shell of Ca is wide enough to take in part of the neighbours' states, so its weight in the filled states can be too high.", "These states are calculated without spin–orbit coupling, which would split Tl 6p."], "caution": "The crystal's structure or ground state is in some doubt; see the notes after the results.", "values": {"filled_shells": {"Tl 6s": {"electrons_per_atom": 0.8, "centre_eV": -5.35, "lower_mark_eV": -6.1, "upper_mark_eV": -4.1}, "Tl 6p": {"electrons_per_atom": 0.7, "centre_eV": -3.07, "lower_mark_eV": -6.0, "upper_mark_eV": -1.6}, "O 2p": {"electrons_per_atom": 5.0, "centre_eV": -2.08, "lower_mark_eV": -5.1, "upper_mark_eV": -0.6}}, "shares_within_0.3_eV_of_the_valence_band_top_percent": {"O 2p": 89, "Ca 3d": 1, "Tl 6p": 1, "the rest": 8}, "shares_within_0.3_eV_of_the_conduction_band_bottom_percent": {"O 2p": 34, "Tl 6s": 30, "Tl 6p": 2, "Ca 3d": 1, "the rest": 33}, "shares_of_the_highest_filled_state_percent": {"O 2p": 90, "the rest": 9}, "shares_of_the_lowest_empty_state_percent": {"Tl 6s": 31, "O 2p": 30, "Ca 3d": 1, "Tl 6p": 1, "the rest": 37}}, "structure": {"cell": {"a": 3.335, "b": 11.074, "c": 10.51}, "sites": [["Tl", "8f", 0, 0.3655, 0.072], ["Ca", "4c", 0, 0.1089, 0.25], ["O", "4a", 0, 0, 0], ["O", "4c", 0, 0.4619, 0.25], ["O", "8f", 0, 0.2804, 0.617]], "relaxed_in": "r²SCAN", "starting_structure": "a measured one from the Crystallography Open Database"}, "ground_state": {"method": "r²SCAN", "program": "our DFT code", "energy_above_hull_meV_per_atom": 0, "magnetic_order": "none"}, "notes_on_the_results": {"notes": ["The remaining notes are on the crystal's structure and ground state.", "In r²SCAN, a gap as narrow as this crystal's is often half the real one, or less."]}, "run_times": {"this_property": ["Our DFT code, r²SCAN single point with density of states, 2 runs (14 atoms, 243 k-points, 1,734-point k-mesh for the density of states): 23 to 26 s each on 16 vCPUs (AMD EPYC).", "Of these, the runs added for the analysis of the shells (methods run: r²SCAN) used 6.9 vCPU-minutes.", "Of these, the runs added for the analysis of the band edges (methods run: r²SCAN) used 6.1 vCPU-minutes.", "A calculation may also rest on runs that weren't added for it."]}}